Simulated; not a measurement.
{"formula": "RbLiMoCl6", "space_group": "C2", "property": "refractive index and optical absorption", "method": {"name": "r²SCAN+U+rVV10 by independent particles, moved to HSE06's gap, without excitons, local fields, phonons or spin–orbit coupling", "program": "dft", "known_error": "We have no test on magnets, and in our tests on 54 other crystals with direct gaps over 1.2 eV, it missed the refractive index measured below the gap by 3% on average."}, "notes": ["In a magnet one shift for all transitions is crude, and those within an ion's own shell, which colour many such crystals, are missing.", "The onsets share the error of HSE06's gap. In our one test on a magnet of a 4d or 5d metal HSE06's gap was about 2 eV wider than the measured one, and in 44 magnetic insulators of 3d metals it missed by 0.7 eV on average.", "Coordinates of k are in the reciprocal axes of the conventional cell.", "The remaining notes are on the crystal's structure and ground state.", "r²SCAN+U+rVV10 can choose the wrong magnetic order, or give one to a crystal that really has none.", "With a U, an order of the d orbitals can distort a crystal far more than it really does."], "caution": "Some of these results are doubtful; see the notes after them.", "values": {"refractive_index_at_long_wavelengths": 1.84, "electronic_permittivity": 3.39, "refractive_index_at_589_nm": 1.89, "refractive_index_at_589_nm_by_polarisation": {"at 37° from a": 1.82, "along b": 1.88, "at 38° from c": 1.97}, "birefringence_at_long_wavelengths": 0.095, "birefringence_at_589_nm": 0.149, "abbe_number": null, "onset_of_direct_absorption_at_1_per_μm_eV": 1.67, "onset_above_band_gap_eV": 0.12, "onset_of_direct_absorption_at_10_per_μm_eV": 3.1, "direct_absorption_at_589_nm_per_μm": 0, "efficiency_of_an_ideal_solar_cell_0.5_μm_thick_by_direct_absorption_percent": 18.2}, "structure": {"cell": {"a": 6.454, "b": 10.971, "c": 7.22, "beta": 91.02}, "sites": [["Rb", "2a", 0, 0, 0], ["Li", "2b", 0, 0.6756, 0.5], ["Mo", "2b", 0, 0.333, 0.5], ["Cl", "4c", 0.1355, 0.4959, 0.6891], ["Cl", "4c", 0.1741, 0.1905, 0.6931], ["Cl", "4c", 0.1968, 0.8229, 0.6952]], "relaxed_in": "r²SCAN+U+rVV10 (U = 2.7 eV on Mo)", "starting_structure": "a calculated one from the Alexandria database"}, "ground_state": {"method": "r²SCAN+U+rVV10", "program": "dft", "energy_above_hull_meV_per_atom": 49, "magnetic_order": "ferromagnetic", "kind_of_order_is_decided_in_this_method": false}, "notes_on_the_results": {"notes": ["Every transition is moved up by 0.30 eV, which makes the least direct gap 1.55 eV, as in HSE06. That is also its band gap.", "The transition across r²SCAN+U+rVV10's least direct gap, at the zone-boundary point k = (0, 1, 0), is weak: its Kane energy 2|p|²/m is 0.02 eV, as a mean over polarisations. No transition at that point up to 3.0 eV higher has a mean Kane energy of 1 eV.", "Some polarisation reaches 1 per μm at 1.64 eV, but from 2.01 to 2.38 eV none does, and only at 2.40 eV do they all. The first polarisation lies along a and the last at 4° from c, 86° apart. In between, the strongest absorption falls back to 0.00 per μm, at 2.20 eV.", "Up to 9 eV, the mean ε₂, smoothed by 0.1 eV, has 8 peaks, of which the lowest in energy and the most prominent are 0.42 at 1.8 eV, 1.5 at 3.2 eV, 2.7 at 5.7 eV and 2.7 at 6.5 eV.", "The mean index rises by 0.0799 from 656 to 486 nm, for an Abbe number of 11.2, which doesn't count, since the crystal absorbs at or near those wavelengths.", "Sunlight (AM1.5G) offers 27.1 mA/cm² above the band gap of 1.55 eV, of which a film 500 nm thick on a mirror, with no reflection at its front, absorbs 15.9. With only the radiative loss of a perfect absorber with that gap, a film's efficiency would be 18.2%.", "A weaker band lies below the main absorption, and the onset at 1 per μm may be either's.", "The remaining notes are on the crystal's structure and ground state.", "The crystal's relaxation began in space group P312 with 9 atoms in the primitive cell, and didn't keep that symmetry.", "The magnetic order is undecided, since the lowest states are too close to rank with confidence.", "The gap depends on the order: in r²SCAN+U+rVV10 and on the same k-points, another state, with opposed spins and no net moment, has a gap that is 0.08 eV wider.", "The gap in r²SCAN+U+rVV10 may be too narrow, but a U on Mo or W can also open a gap in a crystal that is really a metal."]}, "run_times": {"this_property": ["HSE06 single point with band energies, 2 runs (9 atoms, 32 k-points, bands at 5 k-points, spin-polarised): 41 to 49 s each on 16 vCPUs (Intel Xeon).", "PBEsol+U single point, 2 runs (9 atoms, 12 k-points, spin-polarised): 6 to 9 s each on 4 vCPUs (AMD EPYC).", "PBEsol+U search for the lowest filling of the orbitals (9 atoms, 12 k-points, spin-polarised, light settings): 53 s on 4 vCPUs (AMD EPYC).", "r²SCAN+U+rVV10 single point with independent-particle optics (9 atoms, 192 k-points, 96-point k-mesh for the optics, 86 bands, k·p interpolation between the k-points, spin-polarised): 76 s on 16 vCPUs (Intel Xeon).", "r²SCAN+U+rVV10 single point with independent-particle optics (9 atoms, 192 k-points, 1 k-point for the optics, 20 empty bands, spin-polarised): 28 s on 16 vCPUs (AMD EPYC).", "Together these used 56 vCPU-minutes."]}}